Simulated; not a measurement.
{"formula": "CsAu", "space_group": "Pm-3m", "property": "Seebeck coefficient against doping and temperature", "of": {"carriers": "electrons"}, "method": {"name": "Boltzmann equation at a constant relaxation time, on HSE06's bands with spin–orbit coupling, as our own script fitted them to its levels and r²SCAN's", "program": "The DFT code and BoltzTraP2 26.3.1", "known_error": "In our only tests with gaps over 1 eV in r²SCAN, on three oxides and TiCoSb, whose gaps reach 2.2 eV, it fell short of all 14 measured coefficients, typically by a third."}, "notes": ["Each mass is that of one parabolic band with as many electrons and the same conductivity or Seebeck coefficient.", "While one sign of carrier conducts, the coefficient depends on how the relaxation time changes with energy, and not on its length. The second set of values has scattering in proportion to the density of states, which in doped crystals missed measurements by more, nearly always falling short, and sometimes had the wrong sign.", "The highest power factor is sought among the dopings of 10¹⁷ to 10²¹ per cm³ that give the coefficient the carriers' own sign, and leave the Fermi level within 0.5 eV of the gap.", "Doping only moves the Fermi level in the static crystal's bands, which is crude at 10²¹ per cm³. Phonon drag and polarons are left out, and whether the crystal can be so doped or so heated isn't calculated.", "The remaining notes are on the crystal's structure and ground state.", "A real form can lie above another if it is made at high pressure or temperature. DFT can also misrank two forms, as r²SCAN puts rutile above anatase, and hcp Co above bcc.", "In an intermetallic compound, boride, carbide or silicide of a transition metal, the gap in r²SCAN can be too wide as well as too narrow."], "caution": "Some of these results are doubtful; see the notes after them.", "values": {"net_doping_per_cm3": [1e+18, 1e+19, 1e+20, 1e+21], "seebeck_coefficient_microvolt_per_K": {"300 K": [-425, -233, -80, null], "600 K": [-516, -320, -142, -45], "900 K": [-572, -375, -189, -67]}, "seebeck_coefficient_with_scattering_by_density_of_states_microvolt_per_K": {"300 K": [-379, -190, -52, null], "600 K": [-467, -271, -99, -11], "900 K": [-514, -320, -136, -19]}, "conductivity_over_relaxation_time_1e18_per_ohm_m_s": {"300 K": [0.11, 1.1, 11, null], "600 K": [0.11, 1.1, 10, 82], "900 K": [0.1, 1.0, 9.9, 80]}, "undoped_seebeck_coefficient_microvolt_per_K": {"600 K": 55, "900 K": -12}, "undoped_seebeck_coefficient_with_scattering_by_density_of_states_microvolt_per_K": {"600 K": 757, "900 K": 491}, "undoped_conductivity_over_relaxation_time_1e18_per_ohm_m_s": {"600 K": 5.5e-05, "900 K": 0.0039}, "undoped_carriers_of_each_sign_per_cm3": {"600 K": 230000000000000.0, "900 K": 1.8e+16}, "fermi_level_above_the_conduction_band_bottom_eV": {"300 K": [-0.06, 0.0, 0.12, null], "600 K": [-0.18, -0.06, 0.11, 0.5], "900 K": [-0.32, -0.14, 0.07, 0.49]}, "conductivity_mass_in_electron_masses": {"300 K": [0.25, 0.25, 0.27, null], "600 K": [0.26, 0.26, 0.27, 0.34], "900 K": [0.27, 0.27, 0.28, 0.35]}, "seebeck_mass_in_electron_masses": {"300 K": [0.59, 0.59, 0.6, null], "600 K": [0.6, 0.6, 0.61, 0.76], "900 K": [0.61, 0.61, 0.63, 0.77]}, "highest_power_factor_over_relaxation_time_1e10_W_per_m_K2_s": {"300 K": 7.5, "600 K": 21, "900 K": 39}, "doping_at_that_power_factor_per_cm3": {"300 K": 4e+19, "600 K": 1e+20, "900 K": 3e+20}, "seebeck_coefficient_at_that_power_factor_microvolt_per_K": {"300 K": -136, "600 K": -132, "900 K": -119}, "gap_of_these_bands_eV": 1.14}, "structure": {"cell": {"a": 4.274}, "sites": [["Cs", "1a", 0, 0, 0], ["Au", "1b", 0.5, 0.5, 0.5]], "relaxed_in": "r²SCAN", "starting_structure": "a measured one from the Crystallography Open Database"}, "ground_state": {"method": "r²SCAN", "program": "dft", "energy_above_hull_meV_per_atom": 6, "magnetic_order": "none"}, "notes_on_the_results": {"notes": ["The bands are r²SCAN's, corrected by a fit to HSE06's own levels at 58 k-points. Near the edges the fit misses a point that is left out of it by about 6 meV, on average.", "The bands have a gap of 1.14 eV, against a gap of 1.28 eV in r²SCAN with spin–orbit coupling.", "Within 0.3 eV of their bottom, the conduction bands have minima at X (3 valleys). Valleys with a barrier of under 15 meV between them count as one. Where two bands cross, the interpolation can make the crossing look like a valley.", "The sums count the calculated bands' states within 1.2 eV of the band edges, with BoltzTraP2's limit on the Fermi function's argument (fd._FD_XMAX) set to 60. For the second set, our script finds the mean squared velocity at each energy in bins of 0.005 meV, on up to eight randomly shifted k-meshes.", "BoltzTraP2 interpolated the bands from 124 k-points that symmetry leaves distinct, and misses further points near the edges by about 1 meV. As a check, the sums were repeated with those further points in the interpolation, with other random shifts. That changes the given tables of Seebeck coefficients and conductivities by 1% or less, with a coefficient's size taken as at least 86 μV/K and at most 500.", "The undoped values hang on the gap, and the coefficient above all on the assumption that electrons and holes have the same relaxation time. At 900 K the two sets disagree even in its sign, so the bands alone don't settle it. At 600 and 900 K they hold only for a perfect crystal, since a real one's defects can outnumber so few carriers. At 300 K so few carriers cross the gap that they aren't given.", "A null Seebeck coefficient at one doping is where the Fermi level would lie over 0.5 eV beyond the gap, which wasn't calculated.", "The remaining notes are on the crystal's structure and ground state.", "The crystal lies 6 meV per atom above another structure of this formula, one from Alexandria in space group Cmcm."]}, "run_times": {"this_property": ["r²SCAN+SOC single point with band energies, 7 runs (2 atoms, 108 k-points): from 4 s (bands at 22 k-points) to 19 s (bands at 61 k-points) on 4 vCPUs, summing to 51 s.", "Gaussian-process model of a hybrid's correction to the bands, 3 runs: 1 to 2 s each on 4 vCPUs (AMD EPYC), summing to 4 s.", "HSE06+SOC single point with band energies, 2 runs (2 atoms, 5×5×5 k-mesh, light settings): 17 s (bands at 20 k-points) and 20 s (bands at 28 k-points) on 16 vCPUs (AMD EPYC).", "BoltzTraP2, band interpolation and Boltzmann transport, 2 runs (2 atoms, 4 bands): 16 s (124 irreducible k-points) and 16 s (152 irreducible k-points) on 4 vCPUs (AMD EPYC).", "BoltzTraP2, band interpolation and search for valleys (2 atoms, 4 bands, 124 irreducible k-points): 6 s on 4 vCPUs (AMD EPYC).", "Together these used 16 vCPU-minutes."]}}